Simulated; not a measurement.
{"formula": "HfFeRuSn", "space_group": "F-43m", "property": "refractive index and optical absorption", "method": {"name": "r²SCAN by independent particles, moved to HSE06's gap, without excitons, local fields, phonons or spin–orbit coupling", "program": "dft"}, "notes": ["HSE06 can open a false gap in a magnetic chalcogenide, pnictide or intermetallic compound of V, Cr, Fe, Co or Ni that is really a metal, or make a real gap far too wide: in one of our tests three times the measured one.", "The remaining notes are on the crystal's structure and ground state.", "r²SCAN puts the magnetic metals Cr, Fe and Co too low in energy beside many of their compounds, so one that has been made can seem unstable, most of all where that element is among its competing phases. r²SCAN puts grey tin, the reference for Sn, about 0.1 eV per atom too far below white tin, the metal (against the real difference in Mehl et al., arXiv:2010.07168). So a metal's formation energy can be about 0.1 eV too high for each Sn atom, as our fit to measured intermetallics also finds, with a wide scatter. That changes its energy above the hull only where elemental Sn is a competing phase.", "r²SCAN can choose the wrong magnetic order, or give one to a crystal that really has none."], "caution": "Some of these results are doubtful; see the notes after them.", "values": {"refractive_index_at_589_nm": null, "onset_of_direct_absorption_at_1_per_μm_eV": null}, "structure": {"cell": {"a": 6.318}, "sites": [["Hf", "4a", 0, 0, 0], ["Fe", "4c", 0.25, 0.25, 0.25], ["Ru", "4d", 0.75, 0.75, 0.75], ["Sn", "4b", 0.5, 0.5, 0.5]], "relaxed_in": "r²SCAN", "starting_structure": "a calculated one from the Open Quantum Materials Database"}, "ground_state": {"method": "r²SCAN", "program": "dft", "energy_above_hull_meV_per_atom": 101, "magnetic_order": "antiferromagnetic"}, "notes_on_the_results": {"notes": ["The unshifted direct gap is under 0.15 eV. The dipoles grow as one over that gap, and a shift doesn't shrink them, so the absorption near the edge can be far too high. So none of the figures in these notes is given as a value.", "Optical spectrum by independent particles, in the DFT code with r²SCAN, without excitons, local fields, phonons or spin–orbit coupling. Every transition is moved up by 0.39 eV, which makes the least direct gap 0.54 eV, as in HSE06. The band gap in HSE06 is 0.35 eV, and without phonons nothing is absorbed between the two.", "The transition across r²SCAN's least direct gap is allowed: its Kane energy 2|p|²/m is 1.00 eV, as a mean over polarisations. Both ends of the gap are degenerate there, and the Kane energy is for one state at one end, summed over those at the other. If their numbers differ, that one state is at the end with fewer.", "Averaged over polarisations, absorption reaches 1 per μm (10⁴ cm⁻¹) at 0.55 eV, which is 0.20 eV above the band gap of 0.35 eV, and 10 per μm at 1.19 eV. At 589 nm (2.10 eV) it is 78 per μm.", "The polarisations' onsets lie close together: their spread, from where one reaches 1 per μm to where all do, is 0.01 eV.", "Up to 8 eV, the mean ε₂ has peaks of 36 at 1.6 eV and 21 at 4.6 eV.", "With the ions held, the mean permittivity is 29.88 in the static limit, for a long-wave index of 5.47 and a birefringence of 0.139. At 589 nm the mean refractive index is 4.16, with a birefringence of 0.823. That photon's energy lies above the direct gap, so the index there is the real part of a complex one, and can change fast with the wavelength. The mean index doesn't rise from 656 nm to 486, where it is 5.07 and 3.31, so it has no Abbe number.", "Sunlight (AM1.5G) offers 67.8 mA/cm² above the band gap of 0.35 eV, of which a film 500 nm thick on a mirror, with no reflection at its front, absorbs 64.6 by direct transitions. With only the radiative loss of a perfect absorber with that gap, the film's efficiency would be 6.8%.", "The shift exceeds the gap that it corrects, so the strength of the absorption near the edge is uncertain. In a magnet one shift for all transitions is crude, and those within an ion's own shell, which colour many such crystals, are missing. Its magnetic order, with its orbitals, has less symmetry than the given structure, and so adds to any difference between polarisations. Domains, or warmth, would average that part out.", "The order of its spins splits polarisations that the given structure makes alike, so the spread of the onsets is unsure, and the birefringence may owe something to that order.", "The remaining notes are on the crystal's structure and ground state.", "Calculated moments can open a gap as narrow as this crystal's in one that is really a metal, as r²SCAN's do in TaSe₂, though a real gap may also be wider."], "on_the_method": {"known_error": "Our tests don't cover a spectrum that fails its checks."}}, "run_times": {"this_property": ["HSE06 single point with band energies, 2 runs (8 atoms, 64 k-points, bands at 3 k-points, spin-polarised): 46 to 51 s each on 16 vCPUs (AMD EPYC).", "HSE06 single point (8 atoms, 64 k-points, spin-polarised): 1.9 min on 16 vCPUs (AMD EPYC).", "r²SCAN single point with independent-particle optics, 2 runs (8 atoms, 864 k-points, spin-polarised): 40 s (1 k-point for the optics, 41 empty bands) and 27 min (57 empty bands) on 16 vCPUs (AMD EPYC).", "Together these used 8.3 vCPU-hours."]}}